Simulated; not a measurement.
{"property": "core-level binding energies and their shifts (XPS)", "surface": "amorphous HfO₂ with 6.7 F per nm²", "species": "HfCl4 (hafnium tetrachloride), adsorbed whole. Its Hf is bonded to 2 F of the surface; 2 of its Cl are each bonded to 1 Hf of the surface; 1 of its Cl is bonded to 2 Hf of the surface. Within the slab 1 Hf–F bond opened.", "structure_from": "r²SCAN+rVV10 in our DFT code relaxed it, after a search with a learned potential. It's the lowest structure found in which the adsorbate stays whole, and its reactions, which may lead lower, weren't searched for. In that functional it lies at -2.31 eV from the clean slab and the free adsorbate.", "series": ["Core levels after adsorption of compounds of Hf on amorphous HfO₂ with 6.7 F per nm², changing the ligands", "Core levels after adsorption of the compounds MCl4 on amorphous HfO₂ with 6.7 F per nm², changing the central atom M", "Core levels after adsorption of HfCl4 on amorphous HfO₂, changing how the surface is ended"], "slab": "The slab was cut from a glass that the learned potential PET-MAD-S 1.6 quenched from the melt, and that r²SCAN+rVV10 relaxed to zero stress. Its lower part is held, and carries three split water molecules. That potential placed the water, and annealed the slab, and r²SCAN+rVV10 then chose among several forms. The top's F atoms took the places of the hydroxyls from four split water molecules. Here its cell has 55 O, 29 Hf, 8 F, 6 H and 4 Cl in all, on 1.19 nm², which makes 0.84 of the added species per nm². This is one patch of 1.2 nm² of one glass, whose sites differ from each other and from other patches'. The clean face is metastable, as a rearranged form of a slab of 97 atoms lies about 0.3 eV lower in r²SCAN+rVV10.", "definition": "A binding energy is the energy that takes one electron out of that atom's core shell, with the other electrons relaxed and the nuclei held, as in the main line of an X-ray photoelectron spectrum (XPS). It counts from the clean face's vacuum level, with the substrate's own lines held where they are on the clean face, as spectra are aligned in practice. A measured spectrum counts from the sample's Fermi level, and so lies several eV lower, so it's the distances between the lines here, the substrate's included, that compare with one. A shift is this line less the other, so that a positive one is a higher binding energy. Its initial-state part is the change in the depth of the shell's Kohn–Sham level without a hole, and its final-state part is the rest, which is negative where the hole is better screened. Satellites, multiplets and vibrations are left out.", "method": "Plane-wave PAW DFT in VASP 6.6.1, in r²SCAN, HSE06 and PBEsol, all on that one structure, with a cutoff of 450 eV, real-space projectors, Gaussian smearing of 0.05 eV, the Γ point, and the Coulomb kernel cut off across the vacuum. The PAW files are O, Hf_sv_GW, F, H and Cl_GW. Each energy is the difference of two self-consistent total energies, with and without the hole (ΔSCF). The hole is spherical and has no spin, and the rest of the core is frozen. The runs have no spin. The electron leaves the slab. Our own classical correction turns the thin slab, with a hole in every cell, into a thick solid with one hole. It treats the hole as a charge in a layered dielectric (after Komsa and Pasquarello, Phys. Rev. Lett. 110, 095505, 2013), whose permittivity is the slab's own answer to a field in r²SCAN. With a hole the bands' fillings are held, with few or no empty bands, so VASP's warnings of too few bands and of their order are expected. The energy is minimised until a step gains under 3 meV, or for at most 16 steps (twice, if those still gain over 30), in PBEsol from the ground state's orbitals, and then in each other functional from the last one's. That aims at the state which grows out of the ground state, though where the hole pulls an empty level down, electrons can drift into it. Charges are Bader's, from critic2, and count the hole's own. They're only a rough guide to a shift, since a hole makes its atom's basin swell, and the border between two atoms of one element moves easily. So a species' gain of Bader electrons overstates what the hole draws from the slab, most of all where its atom is bonded to the surface. A bond here is a distance within about 0.4 Å of the sum of two covalent radii.", "scale": "The calculation gives only differences, so each functional is made to match one measured line of each element, which no shift depends on: Hf 4f7/2 at 14.2 eV from the Fermi level in hafnium (as given by the X-Ray Data Booklet), with HSE06 made to match r²SCAN on HfCl4 gas instead; Cl 2p3/2 at 207.39 eV in HCl gas (as given by Beach, 1985); F 1s at 694.31 eV in HF gas (as given by Beach, 1985); O 1s at 539.9 eV in H2O gas (as given by Ozaki et al., 2016). ", "known_errors": "Our lab check was on OH, water and small molecules on oxides, half of them on TiO₂. r²SCAN missed 14 measured shifts between two lines of one element in one sample by 0.30 eV on average, or 11% of their mean size (HSE06 by 0.31 eV and PBEsol by 0.29 eV), and by 1.1 at most, and had the right sign in 14 of the 14 of 0.2 eV or more. It missed 4 distances between lines of unlike elements by 0.34 eV on average, or 0.16% (HSE06 by 0.26 eV and PBEsol by 0.53 eV), and by 0.5 at most. That met our own marks. It had no case like this one, with such a species on this sort of substrate, so these values' errors may be larger. A transition metal's own line in a compound is less sure: r²SCAN missed 6 measured shifts of Ti, Cr, Fe and Co between gases by 0.45 eV on average, or 18% (HSE06 by 0.30 eV). The scale of Hf is set in a metallic crystal, and carries over to other materials less well. On such scales r²SCAN's binding energies of gases were off from measurements by -0.1 to +0.1 eV for Sn, -1.2 to -0.3 eV for Ti, -1.1 to -0.3 eV for Cr, +0.3 to +0.4 eV for Fe and +0.2 to +0.9 eV for Co (at most 0.3%), and no other element was tested. A distance between such a line and another element's has that error too, and shifts between like compounds should be surer. On the molecules by which we chose the PAW files, r²SCAN's shifts differed on average from those of all-electron PySCF, whose whole core relaxes, by 0.04 eV for Hf (2%; 3 molecules; 0.25 eV in the final-state part alone), 0.09 eV for Cl (3%; 7 molecules; 0.03 eV in the final-state part alone), 0.03 eV for F (3%; 8 molecules; 0.01 eV in the final-state part alone) and 0.03 eV for O (2%; 8 molecules; 0.05 eV in the final-state part alone). In tests on a few insulators and semiconductors, a line moved by 0.03 eV on average and 0.16 at most with the holes twice as far apart, at the same coverage (21 holes, in PBEsol); by 0.03 eV on average and 0.10 at most with a thicker slab (9 holes, in PBEsol); by 0.01 eV on average and 0.08 at most with a finer k-mesh (15 holes, in PBEsol); by 0.03 eV on average and 0.13 at most with a cutoff of 600 eV and exact projectors (9 holes, in r²SCAN). Between our thin slabs of one compound, the distance of the substrate's own lines from each other varies by up to about 0.4 eV (0.7 in SrTiO₃). No shift of a surface species from a free molecule was checked against measurements, and such a one also has the error of the face's vacuum level. The lines are for this coverage, and include the field of the species in the other cells. In three PBEsol tests outside metals, a quarter of the coverage moved a line by 0.14 to 0.37 eV, or 14 to 27% of the species' change to the vacuum level. A line also depends on its structure: bonds 0.02 Å shorter moved one molecule's Hf 4f by 0.22 eV.", "not_calculated": "The lines of 1 further sort of atom in or beside the species.", "substrate": {"about": "Its own lines are of a hole on one atom near the clean slab's middle, which is only 7 Å under its outermost atoms, moved by their initial-state shifts to the mean of that element's atoms there.", "binding_energy_eV": {"Hf 4f7/2": {"r²SCAN": 21.88, "HSE06": 21.89, "PBEsol": 21.55}, "O 1s": {"r²SCAN": 535.63, "HSE06": 535.63, "PBEsol": 535.78}}, "standard_deviation_of_those_atoms'_levels_in_r²SCAN_eV": {"Hf": 0.26, "O": 0.31}, "electronic_permittivity_in_the_slab's_middle_in_r²SCAN": 4.3, "change_of_the_vacuum_level_from_the_clean_face's_in_r²SCAN_eV": 0.45}, "lines": [{"line": "Hf 4f7/2", "atom": "Hf1", "which_is": "Hf in HfCl4, bonded to 4 Cl, and to 2 F of the surface", "atoms_like_it_with_itself": 1, "bond_lengths_ang": {"Cl": [2.31, 2.38, 2.48, 2.56], "surface F": [2.05, 2.1]}, "height_over_the_clean_face's_outermost_heavy_atom_ang": -0.3, "binding_energy_eV": {"r²SCAN": 23.67, "HSE06": 23.73, "PBEsol": 23.17}, "shifts": [{"from": "the substrate's own line", "eV": {"r²SCAN": 1.78, "HSE06": 1.84, "PBEsol": 1.62}, "initial-state_part_in_r²SCAN_eV": 1.61, "final-state_part_in_r²SCAN_eV": 0.17}, {"from": "free HfCl4's Hf bonded to 4 Cl", "eV": {"r²SCAN": -0.6, "HSE06": -0.54, "PBEsol": -0.72}, "initial-state_part_in_r²SCAN_eV": 0.47, "final-state_part_in_r²SCAN_eV": -1.07}], "in_r²SCAN": {"bader_charge_without_and_with_the_hole_e": [2.53, 2.57], "species'_gain_of_bader_electrons_with_the_hole": 0.26, "correction_for_the_hole's_images_already_included_eV": 2.9}}, {"line": "Cl 2p3/2", "atom": "Cl2", "which_is": "Cl in HfCl4, bonded to Hf, and to 2 Hf of the surface", "atoms_like_it_with_itself": 1, "bond_lengths_ang": {"Hf": [2.56], "surface Hf": [2.9, 2.94]}, "height_over_the_clean_face's_outermost_heavy_atom_ang": -1.2, "binding_energy_eV": {"r²SCAN": 205.06, "HSE06": 205.09, "PBEsol": 205.02}, "shifts": [{"from": "free HfCl4's Cl bonded to Hf", "eV": {"r²SCAN": -1.07, "HSE06": -1.06, "PBEsol": -1.12}, "initial-state_part_in_r²SCAN_eV": 0.23, "final-state_part_in_r²SCAN_eV": -1.3}], "in_r²SCAN": {"bader_charge_without_and_with_the_hole_e": [-0.66, 0.04], "species'_gain_of_bader_electrons_with_the_hole": 0.18, "correction_for_the_hole's_images_already_included_eV": 2.73}}, {"line": "Cl 2p3/2", "atom": "Cl3", "which_is": "Cl in HfCl4, bonded to Hf, and to Hf of the surface", "atoms_like_it_with_itself": 2, "bond_lengths_ang": {"Hf": [2.38], "surface Hf": [3.06]}, "height_over_the_clean_face's_outermost_heavy_atom_ang": 0.0, "binding_energy_eV": {"r²SCAN": 204.94, "HSE06": 204.97, "PBEsol": 204.9}, "shifts": [{"from": "free HfCl4's Cl bonded to Hf", "eV": {"r²SCAN": -1.19, "HSE06": -1.18, "PBEsol": -1.24}, "initial-state_part_in_r²SCAN_eV": -0.13, "final-state_part_in_r²SCAN_eV": -1.06}], "in_r²SCAN": {"bader_charge_without_and_with_the_hole_e": [-0.63, 0.08], "species'_gain_of_bader_electrons_with_the_hole": 0.17, "range_of_the_like_atoms'_initial-state_shifts_from_this_one_eV": [0.0, 0.29], "correction_for_the_hole's_images_already_included_eV": 2.9}}, {"line": "Cl 2p3/2", "atom": "Cl4", "which_is": "Cl in HfCl4, bonded to Hf", "atoms_like_it_with_itself": 1, "bond_lengths_ang": {"Hf": [2.31]}, "height_over_the_clean_face's_outermost_heavy_atom_ang": 2.0, "binding_energy_eV": {"r²SCAN": 204.73, "HSE06": 204.77, "PBEsol": 204.73}, "shifts": [{"from": "free HfCl4's Cl bonded to Hf", "eV": {"r²SCAN": -1.4, "HSE06": -1.38, "PBEsol": -1.41}, "initial-state_part_in_r²SCAN_eV": -0.44, "final-state_part_in_r²SCAN_eV": -0.96}], "in_r²SCAN": {"bader_charge_without_and_with_the_hole_e": [-0.57, 0.13], "species'_gain_of_bader_electrons_with_the_hole": 0.17, "correction_for_the_hole's_images_already_included_eV": 3.12}}, {"line": "Hf 4f7/2", "atom": "Hf5", "which_is": "surface Hf bonded to 5 F and O, and to Cl of the species", "atoms_like_it_with_itself": 1, "bond_lengths_ang": {"F": [1.89, 2.03, 2.11, 2.14, 2.17], "O": [1.97], "species Cl": [3.06]}, "height_over_the_clean_face's_outermost_heavy_atom_ang": -1.8, "binding_energy_eV": {"r²SCAN": 23.09, "HSE06": 23.16, "PBEsol": 22.65}, "shifts": [{"from": "the substrate's own line", "eV": {"r²SCAN": 1.2, "HSE06": 1.27, "PBEsol": 1.1}, "initial-state_part_in_r²SCAN_eV": 0.61, "final-state_part_in_r²SCAN_eV": 0.59}], "in_r²SCAN": {"bader_charge_without_and_with_the_hole_e": [2.73, 2.93], "correction_for_the_hole's_images_already_included_eV": 2.64}}, {"line": "F 1s", "atom": "F6", "which_is": "surface F bonded to Hf, and to Hf of the species", "atoms_like_it_with_itself": 2, "bond_lengths_ang": {"Hf": [2.12], "species Hf": [2.05]}, "height_over_the_clean_face's_outermost_heavy_atom_ang": -0.8, "binding_energy_eV": {"r²SCAN": 691.43, "HSE06": 691.4, "PBEsol": 691.33}, "in_r²SCAN": {"bader_charge_without_and_with_the_hole_e": [-0.74, -0.01], "range_of_the_like_atoms'_initial-state_shifts_from_this_one_eV": [0.0, 0.06], "correction_for_the_hole's_images_already_included_eV": 2.78}}, {"line": "Hf 4f7/2", "atom": "Hf7", "which_is": "surface Hf bonded to 6 O, and to Cl of the species", "atoms_like_it_with_itself": 1, "bond_lengths_ang": {"O": [2.05, 2.07, 2.15, 2.18, 2.19, 2.24], "species Cl": [2.9]}, "height_over_the_clean_face's_outermost_heavy_atom_ang": -3.9, "binding_energy_eV": {"r²SCAN": 22.44, "HSE06": 22.47, "PBEsol": 22.06}, "shifts": [{"from": "the substrate's own line", "eV": {"r²SCAN": 0.56, "HSE06": 0.58, "PBEsol": 0.51}, "initial-state_part_in_r²SCAN_eV": 0.63, "final-state_part_in_r²SCAN_eV": -0.07}], "in_r²SCAN": {"bader_charge_without_and_with_the_hole_e": [2.63, 2.75], "correction_for_the_hole's_images_already_included_eV": 2.44}}, {"line": "Hf 4f7/2", "atom": "Hf8", "which_is": "surface Hf bonded to 5 O and F, and to Cl of the species", "atoms_like_it_with_itself": 1, "bond_lengths_ang": {"O": [1.97, 2.05, 2.06, 2.2, 2.37], "F": [2.14], "species Cl": [2.77]}, "height_over_the_clean_face's_outermost_heavy_atom_ang": -3.4, "binding_energy_eV": {"r²SCAN": 22.5, "HSE06": 22.52, "PBEsol": 22.11}, "shifts": [{"from": "the substrate's own line", "eV": {"r²SCAN": 0.61, "HSE06": 0.63, "PBEsol": 0.55}, "initial-state_part_in_r²SCAN_eV": 0.6, "final-state_part_in_r²SCAN_eV": 0.01}], "in_r²SCAN": {"bader_charge_without_and_with_the_hole_e": [2.63, 2.77], "correction_for_the_hole's_images_already_included_eV": 2.48}}], "agreement_of_the_functionals": {"shifts_whose_sign_they_agree_on": 8, "shifts_whose_sign_they_disagree_on": 0, "their_mean_span": "0.11 eV, or 10% of the shifts' mean size"}, "clean_face's_top_atoms'_binding_energies_in_r²SCAN_eV": ["F bonded to 2 Hf, 1.6 Å deep: 691.22", "Hf bonded to 5 O and F, 3.2 Å deep: 22.53", "F bonded to Hf, 0.0 Å deep: 690.53", "Hf bonded to 6 O and F, 3.5 Å deep: 22.35", "Hf bonded to 5 F and O, 1.8 Å deep: 23.44", "Hf bonded to 3 O and 4 F, 2.7 Å deep: 22.87", "Hf bonded to 4 O and 2 F, 3.4 Å deep: 22.77"], "structure": {"about": "In Å, with z along the outward normal. The atoms with lines are numbered, and the rest of the species and the slab's nearest atoms follow.", "cell_ang": [[11.045, 0.0, 0.0], [-0.301, 10.819, 0.0], [0.0, 0.0, 25.0]], "atoms": ["Hf1 0.00 0.00 0.00", "Cl2 -2.38 0.05 -0.93", "Cl3 0.17 -2.36 0.24", "Cl4 -0.25 0.50 2.24", "Hf5 -0.95 -4.65 -1.48", "F6 -0.31 1.97 -0.51", "Hf7 -3.35 -0.25 -3.65", "Hf8 2.02 0.66 -3.12", "Cl 2.38 0.58 -0.37", "F -1.51 -5.12 0.26", "O 1.13 0.12 -4.79", "O -2.26 -5.06 -2.89", "F -0.33 -6.57 -1.74", "O -5.13 -0.45 -4.64", "O 2.96 2.23 -4.04", "O 4.02 0.16 -3.04", "O -1.54 0.74 -3.72", "F 0.31 -0.10 -2.08", "F -0.09 -3.18 -2.72", "Hf -1.18 2.28 -2.42", "F -2.46 -3.14 -1.27", "O -4.29 1.64 -3.27", "F 1.22 -4.66 -1.40", "O -2.60 -2.25 -4.12", "O -2.76 -0.15 -5.75", "O 0.63 2.36 -3.22", "O -4.62 -1.70 -2.50", "O 2.35 -1.67 -3.44", "F -2.97 3.16 -1.48", "Hf 4.91 1.55 -4.35", "Hf -3.67 -3.48 -2.93", "Hf -4.82 -0.09 -6.64", "Hf 1.83 -1.63 -5.60"]}, "run_times": ["the ground state of a slab in VASP, in PBEsol and then r²SCAN and then HSE06, with its answer to a field (102 atoms): 1,653 s on 16 vCPUs (Intel Xeon).", "a core hole of a slab in VASP, in PBEsol and then r²SCAN and then HSE06, 8 runs (102 atoms): 1,150 to 1,733 s each on 16 vCPUs (AMD EPYC, Intel Xeon)."]}